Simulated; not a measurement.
{"formula": "TiMnB", "space_group": "P-62m", "property": "optical response and colour of a metal", "method": {"name": "r²SCAN", "program": "dft", "known_error": "In our tests on 21 metals, its reflectance near 633 nm missed the measured one by 4 percentage points in the median, but by 19 to 28 in copper, TiN and AuAl₂, and in an earlier test by 38 in VN."}, "notes": ["The spectrum is that of independent particles, without local fields or spin–orbit coupling. The free electrons' damping isn't calculated, but taken as 0.1 eV. The transitions between bands are smeared by 0.1 eV, and their lifetimes, which would smooth peaks and dips, are left out.", "A reflectance is a flat surface's at normal incidence, and the colour is that of its mirror reflection in daylight. They and ε are means over polarisations. The film is free-standing and has that mean ε, and the sunlight is AM1.5G. The sphere is far smaller than the wavelength, and a value for a range is a mean over photon energy. The dip is the lowest clear local minimum from 390 to 750 nm, and its place is only rough.", "The lowest plasmon is taken as the first energy at which ε₁ rises through zero with an ε₂ under 2, or under 5 if that zero is sharp. The strongest peak of energy loss can lie far higher. Over 8 eV ε₁ often grazes zero, so the plasmon can be many eV wide, and another zero could have counted. Its energy hasn't been tested against measurement.", "The remaining notes are on the crystal's structure and ground state.", "r²SCAN can give a metal moments that are too large, or that the real one lacks, and can choose the wrong order."], "caution": "Some of these results are doubtful; see the notes after them.", "structure": {"cell": {"a": 5.968, "c": 3.161}, "sites": [["Ti", "3f", 0.4108, 0, 0], ["Mn", "3g", 0.7551, 0, 0.5], ["B", "1a", 0, 0, 0], ["B", "2d", "1/3", "2/3", 0.5]], "relaxed_in": "r²SCAN", "starting_structure": "a calculated one from the Open Quantum Materials Database"}, "values": {"unscreened_plasma_energy_of_free_electrons_eV": 3.71, "least_unscreened_plasma_energy_over_polarisations_eV": 1.72, "polarisation_of_plasmon_and_onset": "along c", "lowest_plasmon_eV": 20.88, "interband_onset_eV": null, "reflectance_percent": {"450 nm": 49, "550 nm": 47, "633 nm": 55, "650 nm": 55}, "permittivity_at_633_nm": {"ε1": 1.5, "ε2": 24}, "dip_in_reflectance": {"wavelength_nm": 530, "reflectance_percent": 46}, "interband_ε2": {"0.5 eV": 34, "0.75 eV": 35, "1 eV": 30, "1.25 eV": 31, "1.5 eV": 31, "2 eV": 23, "3 eV": 20, "5 eV": 10}, "colour_CIELAB": {"L*": 76, "a*": 6, "b*": 0, "C*": 6}, "sunlight_absorbed_by_an_opaque_piece_percent": 43, "daylight_through_a_10_nm_film_percent": 24, "width_of_hyperbolic_range_eV": 0.0, "absorption_of_a_small_sphere_in_water_um2_per_um3": {"400 to 700 nm": 12, "700 to 1350 nm": 4.2}, "mean_interband_ε2_from_800_to_2500_nm": 32}, "ground_state": {"method": "r²SCAN", "program": "dft", "energy_above_hull_meV_per_atom": 45, "magnetic_order": "ferromagnetic"}, "notes_on_the_results": {"notes": ["The free electrons' plasma energy is 3.71 eV (1.7 across c and 5.9 along c). The plasmon is given for light polarised along c, where the crystal conducts best. That polarisation's ε₁ first rises through zero at 1.47 eV, but with an ε₂ of 22 that is too damped to count as a plasmon. The lowest zero that is sharp, or has little loss, is the plasmon at 20.88 eV.", "Up to 8 eV, the mean ε₂ of the transitions between bands has local peaks of 35 at 0.8 eV and 20 at 3.0 eV. For light polarised along c, the ε₂ of the transitions between bands is already over 1 at 0.3 eV, the lowest energy that is looked at, so no onset is given. A clear window, in which it stays under 1 just above the plasmon, is looked for only where the plasmon lies under 5 eV.", "At 633 nm, by axis, ε is 2.5 + 28i across c and −0.41 + 16i along c. Depending on the polarisation, it reflects 57% across c and 51% along c, a contrast of 7 points by the unrounded values.", "The absorption of a small sphere of it in water has no strong, clear peak between 0.5 and 5 eV, but rises to 53 μm² per μm³ by 5 eV. The sphere's plasmon needs ε₁ near −3.5 and a small ε₂.", "From 0.3 eV, the lowest energy that is looked at, to 1.47 eV, ε₁ is negative for one polarisation and positive for another, and that is the widest of several such stretches. But to count as hyperbolic it has to be larger in size than ε₂ in both, and no such range is 0.05 eV wide. Within that stretch it comes nearest at 0.57 eV, where ε is 36 + 39i across c and −77 + 43i along c.", "These are the figures of the magnetic order that is given, and can change much with that order. The plasma energy and colour can be far off if the moments are false. Its free electrons move almost only along one direction. Such a metal often opens a gap by a Peierls distortion, which needs a larger cell or less symmetry than the relaxation allows."]}, "run_times": {"this_property": ["r²SCAN single point with independent-particle optics (9 atoms, 1,296 k-points, 113 bands, k·p interpolation between the k-points, spin-polarised): 2.7 min on 4 vCPUs (AMD EPYC)."]}}